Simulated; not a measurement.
{"formula": "ScRh3Si7", "space_group": "R-3c", "property": "optical response and colour of a metal", "method": {"name": "r²SCAN", "program": "dft", "known_error": "In our tests on 21 metals, its reflectance near 633 nm missed the measured one by 4 percentage points in the median, but by 19 to 28 in copper, TiN and AuAl₂, and in an earlier test by 38 in VN."}, "notes": ["The spectrum is that of independent particles, without local fields or spin–orbit coupling. The free electrons' damping isn't calculated, but taken as 0.1 eV. The transitions between bands are smeared by 0.1 eV, and their lifetimes, which would smooth peaks and dips, are left out.", "A reflectance is a flat surface's at normal incidence, and the colour is that of its mirror reflection in daylight. They and ε are means over polarisations. The film is free-standing and has that mean ε, and the sunlight is AM1.5G. The sphere is far smaller than the wavelength, and a value for a range is a mean over photon energy.", "The lowest plasmon is taken as the first energy at which ε₁ rises through zero with an ε₂ under 2, or under 5 if that zero is sharp. The strongest peak of energy loss can lie far higher. Over 8 eV ε₁ often grazes zero, so the plasmon can be many eV wide, and another zero could have counted. Its energy hasn't been tested against measurement."], "structure": {"cell": {"a": 7.528, "c": 19.627}, "sites": [["Sc", "6b", 0, 0, 0], ["Rh", "18e", 0.3227, 0, 0.25], ["Si", "6a", 0, 0, 0.25], ["Si", "36f", 0.0115, 0.2016, 0.1366]], "relaxed_in": "r²SCAN", "starting_structure": "a measured one from the Crystallography Open Database"}, "values": {"unscreened_plasma_energy_of_free_electrons_eV": 1.74, "least_unscreened_plasma_energy_over_polarisations_eV": 1.19, "polarisation_of_plasmon_and_onset": "across c", "lowest_plasmon_eV": 20.55, "interband_onset_eV": null, "reflectance_percent": {"450 nm": 50, "550 nm": 50, "633 nm": 49, "650 nm": 49}, "permittivity_at_633_nm": {"ε1": 17, "ε2": 20}, "interband_ε2": {"0.5 eV": 8.6, "0.75 eV": 8.5, "1 eV": 17, "1.25 eV": 22, "1.5 eV": 22, "2 eV": 20, "3 eV": 22, "5 eV": 15}, "colour_CIELAB": {"L*": 76, "a*": 0, "b*": 0, "C*": 0}, "sunlight_absorbed_by_an_opaque_piece_percent": 50, "daylight_through_a_10_nm_film_percent": 20, "width_of_hyperbolic_range_eV": 0.0, "absorption_of_a_small_sphere_in_water_um2_per_um3": {"400 to 700 nm": 8.0, "700 to 1350 nm": 2.7}, "mean_interband_ε2_from_800_to_2500_nm": 16}, "ground_state": {"method": "r²SCAN", "program": "dft", "energy_above_hull_meV_per_atom": 2, "magnetic_order": "none"}, "notes_on_the_results": {"notes": ["The free electrons' plasma energy is 1.74 eV (2.0 across c and 1.2 along c). The plasmon is given for light polarised across c, where the crystal conducts best. That polarisation's ε₁ first rises through zero at 0.32 eV, but with an ε₂ of 15 that is too damped to count as a plasmon. The lowest zero that is sharp, or has little loss, is the plasmon at 20.55 eV.", "Up to 8 eV, the mean ε₂ of the transitions between bands has local peaks of 22 at 1.4 eV and 22 at 2.9 eV. For light polarised across c, the ε₂ of the transitions between bands is already over 1 at 0.3 eV, the lowest energy that is looked at, so no onset is given. A clear window, in which it stays under 1 just above the plasmon, is looked for only where the plasmon lies under 5 eV.", "The absorption of a small sphere of it in water has no strong, clear peak between 0.5 and 5 eV, but rises to 34 μm² per μm³ by 5 eV. The sphere's plasmon needs ε₁ near −3.5 and a small ε₂.", "From 3.81 eV to 4.57 eV, ε₁ is negative for one polarisation and positive for another, and that is the widest of several such stretches. But to count as hyperbolic it has to be larger in size than ε₂ in both, and no such range is 0.05 eV wide. Within that stretch it comes nearest at 4.32 eV, where ε is 2.8 + 17i across c and −1.5 + 14i along c."]}, "run_times": {"this_property": ["r²SCAN single point with independent-particle optics (22 atoms, 6×6×6 k-mesh, 138 empty bands): 15 min on 16 vCPUs (AMD EPYC)."]}}